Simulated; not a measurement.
{"material": "amorphous Hf₈₃Ti₉Zr₈ oxide", "nominal_atomic_percent": {"Hf": 27.67, "O": 66.67, "Ti": 3.0, "Zr": 2.67}, "how_its_cells_were_made": "The learned potential PET-MAD-S 1.6 cooled 6 melts of about 100 atoms (starting temperature 4100 to 4400 K) at 90 to 290 K/ps, with its pressure corrected to DFT's, to 45% of their starting temperature, and then to 300 K in a few ps. VASP, in r²SCAN+rVV10 without spin, then relaxed each glass's atoms and volume at 0 K. Springs kept the hot anions from pairing. So fast a quench leaves more disorder than a real glass has, and the composition may really crystallise or unmix.", "cell": "Number 1 of 6. One cell's values scatter about the glass's.", "atoms_in_the_cell": {"Hf": 28, "O": 68, "Ti": 3, "Zr": 3}, "structure": {"method": "A learned potential's quench, last relaxed in r²SCAN+rVV10 by our DFT code.", "cubic_cell_side_angstrom": 10.769, "positions_angstrom": {"Hf": [[8.05, 9.12, 4.88], [0.45, 5.47, 8.29], [8.21, 7.57, 8.41], [7.44, 1.31, 1.01], [8.79, 4.92, 0.48], [9.91, 3.11, 3.35], [10.41, 0.09, 2.19], [9.91, 0.32, 9.52], [2.32, 0.3, 10.01], [5.95, 5.04, 6.89], [4.15, 2.77, 1.24], [5.05, 0.51, 3.49], [2.53, 5.51, 2.67], [1.15, 2.09, 7.4], [5.51, 8.12, 3.2], [3.64, 5.06, 9.07], [1.97, 1.23, 4.24], [9.73, 0.87, 5.66], [5.34, 5.89, 1.06], [5.02, 8.06, 6.94], [0.12, 6.76, 5.05], [8.82, 8.26, 1.25], [0.96, 3.48, 0.13], [6.74, 2.81, 9.21], [2.13, 8.62, 2.36], [2.83, 4.59, 5.98], [8.96, 4.21, 6.28], [1.29, 9.15, 7.19]], "O": [[6.36, 6.66, 7.99], [7.66, 8.3, 2.91], [1.06, 0.23, 6.12], [1.59, 6.74, 1.26], [4.59, 4.38, 2.55], [6.58, 9.02, 9.36], [5.29, 7.49, 5.11], [9.41, 6.18, 7.45], [2.21, 9.06, 0.33], [5.1, 3.84, 8.32], [10.6, 8.76, 1.89], [1.31, 6.02, 6.44], [5.23, 10.09, 7.12], [4.04, 5.98, 7.24], [1.77, 5.21, 9.96], [4.32, 4.47, 0.05], [0.46, 0.38, 0.37], [3.89, 6.97, 2.43], [7.25, 4.98, 5.27], [1.91, 4.59, 4.27], [5.55, 1.97, 4.95], [10.66, 8.47, 6.03], [6.14, 1.55, 7.73], [9.04, 9.46, 8.59], [9.88, 4.97, 4.51], [2.24, 4.02, 7.9], [3.44, 1.62, 2.8], [4.74, 4.45, 5.32], [9.53, 10.29, 4.11], [6.27, 9.83, 4.21], [0.33, 2.3, 5.04], [7.98, 0.05, 6.09], [8.76, 7.11, 10.33], [2.69, 2.09, 0.03], [3.09, 8.56, 6.96], [1.53, 7.21, 3.74], [2.76, 2.5, 5.92], [7.83, 0.94, 9.52], [1.05, 7.46, 8.79], [1.42, 10.27, 3.25], [8.67, 2.58, 5.14], [2.27, 3.93, 1.55], [7.59, 4.03, 7.74], [10.16, 4.65, 9.84], [8.79, 10.33, 0.75], [7.31, 8.55, 6.76], [5.64, 2.13, 10.72], [5.87, 7.87, 1.02], [10.65, 3.78, 7.2], [0.89, 10.21, 8.82], [6.85, 5.2, 0.05], [7.98, 4.12, 2.88], [4.02, 9.48, 2.76], [6.35, 6.09, 2.94], [9.12, 6.32, 2.01], [3.84, 6.9, 10.04], [2.88, 1.09, 8.12], [8.88, 1.56, 2.43], [4.16, 10.28, 10.06], [3.67, 0.21, 5.0], [8.85, 7.2, 4.77], [9.92, 1.2, 7.61], [0.64, 1.83, 2.69], [10.34, 3.95, 1.54], [6.04, 2.12, 2.44], [8.18, 2.98, 0.04], [0.6, 2.1, 9.38], [6.1, 10.54, 1.36]], "Ti": [[2.07, 7.35, 10.37], [5.52, 9.42, 0.03], [8.12, 5.99, 3.53]], "Zr": [[6.09, 3.68, 3.88], [4.4, 1.16, 6.66], [7.12, 10.49, 7.89]]}}, "density": {"method": "The volume that VASP's r²SCAN+rVV10 gave after the learned potential's quench.", "known_error": "It was 4% from the measured density (root mean square) in 45 oxide glasses and dense films.", "g_per_cm3": 8.65}, "thermal_conductivity": {"method": "Calculated by the harmonic theory of Allen and Feldman, in r²SCAN+rVV10 without spin, by our plane-wave PAW DFT code. That relaxed the cell's atoms again at its volume, to 0.003 eV/Å, and found its force constants by perturbation theory, at 500 eV and Γ. They were interpolated to 4×4×4 wavevectors, with the long-ranged forces of the Born charges. A mode's diffusivity sums its couplings to the others by the heat flux, and we gave that sum's delta function a Gaussian's standard deviation of 1.1 meV, which is four spacings of the lower half of the modes. The modes have Bose–Einstein statistics, and the structure is frozen at every temperature. Anharmonicity, the long free paths of sound waves, any electrons' heat and a film's interfaces are left out.", "known_error": "It usually reads low, and it failed its check on films. For about 55 bulk oxide glasses at room temperature, it gave a median 0.8 of the measured value, and 0.65 to 1.1 for eight in ten. About a quarter of those were measured as diffusivities, which we multiplied by our own heat capacities. For 19 oxide and nitride films the median was 0.8 too, but that range was 0.5 to 1.6, and it predicted the changes between one laboratory's films no better than assuming none. In–Zn and In–Ga–Zn oxides read 0.45 to 0.75, and no oxide of Hf or Zr could be checked. Other temperatures are nearly unchecked, and the cold values can be much lower still, as Si₃N₄'s was at 100 K.", "at_300_k_w_per_m_k": 0.858, "along_x_y_and_z_at_300_k_w_per_m_k": [0.858, 0.826, 0.89], "by_temperature_w_per_m_k": {"100 K": 0.417, "150 K": 0.577, "200 K": 0.7, "250 K": 0.791, "300 K": 0.858, "400 K": 0.942, "500 K": 0.989, "600 K": 1.02}}, "dielectric_response": {"method": "Perturbation theory in r²SCAN+rVV10 by our DFT code, on a shifted 2×2×2 mesh, with the ions' part from the harmonic modes at Γ. One soft mode can dominate that part in a cell.", "known_error": "These weren't themselves checked against measurements. In 356 oxide cells both constants were a median 2% above those of a method in VASP, whose static constant erred by about 25% against measured oxides. That one was 1.6 to 1.8 times too high for five of nine films with much La or Zr, and only 0.4 to 0.6 of the four highest measured constants, those of Nb₂O₅, SrTa₂O₆, LaLuO₃ and a bismuth borate.", "electronic_dielectric_constant": 4.5, "static_dielectric_constant": 20.1, "mean_born_charges_e": {"Hf": 5.05, "O": -2.5, "Ti": 4.49, "Zr": 5.11}}, "notes_on_the_results": {"remarks": ["3 of the 6 melts showed Bragg peaks at first, and ended amorphous only when cooled again, faster."]}, "run_times": ["r²SCAN+rVV10 relaxation, perturbation theory with a field and Allen–Feldman sums in our DFT code (102 atoms): 837 s on 16 vCPUs (AMD EPYC)."]}